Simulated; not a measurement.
{"material": "amorphous Sn₇₀Si₃₀ oxide", "nominal_atomic_percent": {"O": 66.67, "Si": 10.0, "Sn": 23.33}, "how_its_cells_were_made": "The learned potential PET-MAD-S 1.6 cooled 6 melts of about 100 atoms (starting temperature 3400 to 4100 K) at 75 to 90 K/ps, with its pressure corrected to DFT's, to 45% of their starting temperature, and then to 300 K in a few ps. VASP, in r²SCAN+rVV10 without spin, then relaxed each glass's atoms and volume at 0 K. Springs kept the hot anions from pairing. So fast a quench leaves more disorder than a real glass has, and the composition may really crystallise or unmix.", "cell": "Number 6 of 6. One cell's values scatter about the glass's.", "atoms_in_the_cell": {"O": 68, "Si": 10, "Sn": 24}, "structure": {"method": "A learned potential's quench, last relaxed in r²SCAN+rVV10 by our DFT code.", "cubic_cell_side_angstrom": 11.171, "positions_angstrom": {"O": [[8.39, 5.11, 1.51], [0.96, 4.93, 0.27], [1.09, 0.56, 4.55], [5.85, 3.63, 9.85], [2.78, 0.56, 2.36], [5.73, 4.29, 1.24], [3.9, 7.81, 10.93], [4.7, 8.2, 2.14], [4.33, 10.24, 6.95], [0.64, 7.8, 0.81], [1.83, 6.4, 4.09], [1.84, 4.36, 8.79], [8.6, 1.49, 5.98], [3.02, 3.51, 2.18], [8.51, 9.01, 1.3], [5.64, 10.77, 1.51], [1.59, 6.06, 6.82], [3.34, 1.46, 6.15], [6.86, 8.35, 6.65], [5.08, 7.36, 8.41], [10.48, 5.43, 5.18], [9.41, 6.82, 10.59], [5.95, 5.77, 6.39], [10.08, 3.62, 10.78], [7.57, 6.33, 8.27], [7.78, 1.28, 3.11], [2.77, 6.3, 1.74], [8.39, 2.17, 8.43], [4.88, 1.9, 3.57], [4.32, 4.2, 4.94], [1.2, 8.79, 5.56], [1.35, 6.96, 9.28], [10.5, 10.83, 6.96], [9.54, 3.46, 4.15], [4.27, 10.44, 3.97], [4.9, 5.9, 2.98], [3.21, 10.98, 11.15], [2.22, 8.99, 2.58], [0.93, 1.63, 0.39], [4.24, 4.1, 7.46], [2.8, 2.68, 10.28], [6.46, 3.1, 6.2], [10.95, 1.9, 9.07], [5.13, 1.35, 8.13], [6.77, 9.47, 3.83], [6.27, 0.27, 5.46], [0.95, 10.54, 10.01], [4.33, 7.89, 5.24], [11.04, 3.03, 6.38], [10.01, 7.79, 6.89], [3.73, 5.4, 10.69], [8.77, 8.72, 9.07], [7.69, 10.82, 7.92], [10.67, 5.32, 8.4], [5.98, 9.23, 10.06], [2.71, 0.52, 8.51], [0.38, 10.43, 1.37], [10.8, 5.5, 2.46], [9.77, 0.39, 11.0], [4.97, 1.97, 0.61], [9.2, 9.77, 5.01], [7.52, 2.42, 0.33], [10.77, 8.84, 3.2], [3.32, 9.29, 9.14], [8.48, 7.04, 4.08], [7.04, 4.22, 3.79], [1.05, 3.61, 4.08], [6.65, 6.76, 0.07]], "Si": [[1.09, 5.71, 8.28], [6.34, 6.94, 7.43], [10.94, 3.84, 5.01], [3.9, 0.56, 7.38], [0.19, 0.15, 0.06], [6.06, 3.06, 0.18], [2.55, 10.59, 9.68], [4.65, 8.44, 9.57], [0.68, 8.95, 1.95], [5.25, 4.3, 6.24]], "Sn": [[8.76, 9.46, 7.07], [2.11, 6.72, 11.06], [7.66, 8.37, 10.81], [8.58, 8.81, 3.26], [0.48, 7.0, 5.55], [3.99, 3.99, 9.33], [3.06, 1.83, 0.89], [10.07, 5.4, 0.58], [0.01, 10.23, 5.06], [8.82, 5.28, 3.39], [5.45, 9.48, 5.51], [0.83, 3.22, 10.14], [5.0, 6.35, 0.98], [1.57, 4.9, 2.65], [5.0, 3.9, 3.12], [8.98, 2.02, 10.3], [3.08, 0.91, 4.31], [6.15, 0.22, 3.29], [6.85, 1.26, 7.2], [7.76, 2.56, 4.57], [9.43, 6.83, 8.6], [3.87, 9.99, 1.74], [3.53, 7.36, 3.56], [10.09, 1.6, 7.32]]}}, "density": {"method": "The volume that VASP's r²SCAN+rVV10 gave after the learned potential's quench.", "known_error": "It was 4% from the measured density (root mean square) in 45 oxide glasses and dense films.", "g_per_cm3": 5.02}, "thermal_conductivity": {"method": "Calculated by the harmonic theory of Allen and Feldman, in r²SCAN+rVV10 without spin, by our plane-wave PAW DFT code. That relaxed the cell's atoms again at its volume, to 0.003 eV/Å, and found its force constants by perturbation theory, at 500 eV and Γ. They were interpolated to 4×4×4 wavevectors, with the long-ranged forces of the Born charges. A mode's diffusivity sums its couplings to the others by the heat flux, and we gave that sum's delta function a Gaussian's standard deviation of 1.2 meV, which is four spacings of the lower half of the modes. The modes have Bose–Einstein statistics, and the structure is frozen at every temperature. Anharmonicity, the long free paths of sound waves, any electrons' heat and a film's interfaces are left out.", "known_error": "It usually reads low, and it failed its check on films. For about 55 bulk oxide glasses at room temperature, it gave a median 0.8 of the measured value, and 0.65 to 1.1 for eight in ten. About a quarter of those were measured as diffusivities, which we multiplied by our own heat capacities. For 19 oxide and nitride films the median was 0.8 too, but that range was 0.5 to 1.6, and it predicted the changes between one laboratory's films no better than assuming none. In–Zn and In–Ga–Zn oxides read 0.45 to 0.75, and no oxide of Hf or Zr could be checked. Other temperatures are nearly unchecked, and the cold values can be much lower still, as Si₃N₄'s was at 100 K.", "at_300_k_w_per_m_k": 0.561, "along_x_y_and_z_at_300_k_w_per_m_k": [0.533, 0.566, 0.583], "by_temperature_w_per_m_k": {"100 K": 0.333, "150 K": 0.426, "200 K": 0.487, "250 K": 0.53, "300 K": 0.561, "400 K": 0.6, "500 K": 0.623, "600 K": 0.637}}, "dielectric_response": {"method": "Perturbation theory in r²SCAN+rVV10 by our DFT code, on a shifted 2×2×2 mesh, with the ions' part from the harmonic modes at Γ. One soft mode can dominate that part in a cell.", "known_error": "These weren't themselves checked against measurements. In 356 oxide cells both constants were a median 2% above those of a method in VASP, whose static constant erred by about 25% against measured oxides. That one was 1.6 to 1.8 times too high for five of nine films with much La or Zr, and only 0.4 to 0.6 of the four highest measured constants, those of Nb₂O₅, SrTa₂O₆, LaLuO₃ and a bismuth borate.", "electronic_dielectric_constant": 3.43, "static_dielectric_constant": 9.99, "mean_born_charges_e": {"O": -1.87, "Si": 3.38, "Sn": 3.88}}, "run_times": ["r²SCAN+rVV10 relaxation, perturbation theory with a field and Allen–Feldman sums in our DFT code (102 atoms): 651 s on 16 vCPUs (AMD EPYC)."]}